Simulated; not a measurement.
{"formula": "Ni2Fe3W(PO4)6", "space_group": "R3", "property": "relaxed structure and formation energy", "method": {"name": "r²SCAN+U (U = 2.4 eV on Ni, 2.5 eV on Fe and 3 eV on W)", "program": "dft", "known_error": "On oxides and halides with a U in our tests, it missed measured formation enthalpies by 0.03 eV per atom and volumes by 1% on average. Its competing phases and elements may have used any of our builds. Put on one zero, their energies agreed within 0.13 meV per atom in nine of ten, but about one magnetic run in fifty ended in another state."}, "notes": ["A learned potential took the relaxation's first steps, and DFT finished it. No distortion of lower symmetry was looked for, except any that an order of spins or orbitals brings, so the crystal may be unstable against one.", "The values with spin–orbit coupling rest on a further run, with no atom moved and the spins started along c. All the others leave it out.", "The hull is built from a list of measured and predicted phases of these elements, in the same method. Most of those were relaxed by a learned potential and then loosely by DFT, which in a few left the potential's cell as it was.", "The energies of the metals with a U, and of O₂, F₂ and Cl₂, each have a shift that is fitted to measured formation enthalpies.", "A label such as Ni1 counts that element's sites, in the structure's order.", "The formation energy is relative to Ni's fitted energy, Fe's fitted energy, W's fitted energy, black P (measured enthalpies usually start from red P or else from white P, which lies higher) and O₂'s fitted energy.", "Our list of phases has no other structure of this formula, so none was compared.", "The relaxed crystal is itself among the listed phases, one from the Materials Project.", "The formation energy isn't corrected for spin–orbit coupling.", "The gap in r²SCAN+U may be too narrow, but a U on Mo or W can also open a gap in a crystal that is really a metal.", "The magnetic orders were compared without spin–orbit coupling, which is strong on W, and can change which is lowest.", "r²SCAN+U can choose the wrong magnetic order, or give one to a crystal that really has none."], "caution": "Some of these results are doubtful; see the notes after them.", "structure": {"cell": {"a": 8.59, "c": 20.411}, "sites": [["Ni", "3a", 0, 0, -0.0018], ["Ni", "3a", 0, 0, 0.4956], ["Fe", "3a", 0, 0, 0.1394], ["Fe", "3a", 0, 0, 0.3513], ["Fe", "3a", 0, 0, 0.6385], ["W", "3a", 0, 0, 0.8516], ["P", "9b", 0.0048, 0.2959, 0.2443], ["P", "9b", 0.0345, 0.668, 0.4098], ["O", "9b", 0.001, 0.1987, 0.3064], ["O", "9b", 0.0104, 0.8104, 0.8062], ["O", "9b", 0.0121, 0.1793, 0.9176], ["O", "9b", 0.0177, 0.8349, 0.4221], ["O", "9b", 0.1415, 0.4648, 0.8496], ["O", "9b", 0.1442, 0.6793, 0.3508], ["O", "9b", 0.1673, 0.6824, 0.7358], ["O", "9b", 0.1674, 0.4854, 0.236]], "relaxed_in": "r²SCAN+U (U = 2.4 eV on Ni, 2.5 eV on Fe and 3 eV on W)", "before_relaxation": {"source": "a calculated one from the Materials Project", "space_group": "R3", "cell": {"a": 8.657, "c": 20.76}, "sites": [["Ni", "3a", 0, 0, 0], ["Ni", "3a", 0, 0, 0.4956], ["Fe", "3a", 0, 0, 0.1396], ["Fe", "3a", 0, 0, 0.3513], ["Fe", "3a", 0, 0, 0.6382], ["W", "3a", 0, 0, 0.8522], ["P", "9b", 0.0058, 0.2954, 0.2443], ["P", "9b", 0.0357, 0.6684, 0.4092], ["O", "9b", 0.0017, 0.1982, 0.3055], ["O", "9b", 0.0102, 0.8104, 0.8049], ["O", "9b", 0.0121, 0.1801, 0.9178], ["O", "9b", 0.0201, 0.8365, 0.4212], ["O", "9b", 0.1412, 0.4654, 0.8499], ["O", "9b", 0.1424, 0.6774, 0.3502], ["O", "9b", 0.1671, 0.6825, 0.7366], ["O", "9b", 0.1679, 0.4855, 0.2362]]}}, "values": {"formation_energy_eV_per_atom": -2.168, "energy_above_hull_meV_per_atom": 29, "band_gap_eV": 1.98, "gap_is_direct": true, "least_direct_gap_eV": 1.98, "density_g_per_cm3": 3.97, "volume_Å3_per_atom": 12.08, "magnetic_order": "ferrimagnetic", "kind_of_order_is_decided_in_this_method": false, "net_moment_μB_per_formula_unit": 0.0, "band_gap_with_spin_orbit_eV": 1.88, "dimensions_of_bonding": 3, "is_polar": true, "nearest_neighbours_Å": {"P–O": 1.5, "Fe–O": 1.91, "W–O": 1.91, "Ni–O": 2.08}, "neighbours": {"Ni1": "6 O (3 at 2.08 and 3 at 2.22 Å)", "Ni2": "6 O at 2.12 Å [NiO₆ octahedron, angles 75 to 105°]", "Fe1, Fe2 and Fe3": "6 O at 1.91 to 2.08 Å [FeO₆ octahedron, angles 77 to 100°]", "W": "6 O (3 at 1.91 and 3 at 2.01 Å) [WO₆ octahedron, angles 80 to 99°]", "P1 and P2": "4 O at 1.50 to 1.59 Å", "O1, O5 and O6": "1 P at 1.50 to 1.51 Å and 1 Fe at 1.91 to 1.93 Å (P–O–Fe 151 to 155°)", "O2": "1 P at 1.57 Å and 1 W at 1.91 Å (P–O–W 153°)", "O3": "1 P at 1.59 Å, 1 W at 2.01 Å and 1 Ni at 2.22 Å", "O4, O7 and O8": "1 P at 1.53 to 1.54 Å, 1 Fe at 2.06 to 2.08 Å and 1 Ni at 2.08 to 2.12 Å"}, "shortest_distances_of_other_pairs_Å": {"Ni–Fe": 2.88, "Ni–W": 2.99}, "lowest_mixture_of_other_formulas": [{"formula": "Ni2P2O7", "space_group": "P2_1/c", "share_of_atoms": 0.255, "formation_energy_eV_per_atom": -2.1, "structure_is_from": "the Materials Project"}, {"formula": "Fe7(PO4)6", "space_group": "P-1", "share_of_atoms": 0.228, "formation_energy_eV_per_atom": -2.199, "structure_is_from": "the Materials Project"}, {"formula": "W2O3(PO4)2", "space_group": "Pnma", "share_of_atoms": 0.208, "formation_energy_eV_per_atom": -2.304, "structure_is_from": "the Materials Project"}, {"formula": "Fe3(P2O7)2", "space_group": "Pnma", "share_of_atoms": 0.194, "formation_energy_eV_per_atom": -2.247, "structure_is_from": "the Materials Project"}, {"formula": "Ni3Fe4(PO4)6", "space_group": "P-1", "share_of_atoms": 0.114, "formation_energy_eV_per_atom": -2.129, "structure_is_from": "the Materials Project"}], "energy_above_that_mixture_meV_per_atom": 29}, "notes_on_the_results": {"notes": ["Through its 6 O, Ni1 shares faces with 1 Fe and 1 W, and corners with 6 P. Through its 6 O, Ni2 shares faces with 2 Fe, and corners with 6 P. Through its 6 O, each Fe shares a face with 1 Ni, and corners with 6 P. Through its 6 O, W shares a face with 1 Ni, and corners with 6 P. Through its 4 O, each P shares corners with 2 Ni, 3 Fe and 1 W.", "The magnetic order is undecided, since the lowest states are too close to rank with confidence.", "Occupations of the d shells' natural orbitals, out of 1 for each spin, with U = 2.5 eV on Fe and 2.4 eV on Ni and 3 eV on W: Ni1, majority 1.00 × 5 and minority 1.00 × 2, 0.99, 0.10 × 2; Ni2, majority 1.00 × 5 and minority 1.00 × 3, 0.10 × 2; Fe1, majority 1.00, 0.99 × 4 and minority 0.21 × 2, 0.10 × 2, 0.07; Fe2, majority 1.00, 0.99 × 4 and minority 0.21 × 2, 0.10 × 2, 0.07. Other sites are left out.", "The electrons with a U may settle in several states, and this is the lowest that a search found in this cell.", "The band gap is direct, at the zone-boundary point k = (0, 0.5, 1). Both edges of the gap belong to the spin of the positive moments. The valence bands are as high at the zone-boundary point k = (0.5, 0, 0.5), to within 0.01 eV. The conduction bands are as low at Γ, to within 0.01 eV. Here k is in the reciprocal axes of the conventional cell.", "Its band edges weren't searched for again with spin–orbit coupling, so its gap with that may be too wide."]}, "run_times": {"relaxation_and_ground_state": ["The learned potential PET-OMat, first guess at the structure, which DFT may not use (36 atoms): 16 s on 4 vCPUs (AMD EPYC).", "r²SCAN+U single point, 91 runs (spin-polarised): from 10 s (36 atoms, 3×3×3 k-mesh, light settings) to 65 s (72 atoms, 49 k-points) on 16 vCPUs (AMD EPYC), summing to 34 min.", "r²SCAN+U single point, 2 runs (36 atoms, 16 k-points, spin-polarised, light settings): 24 to 25 s each on 4 vCPUs (AMD EPYC).", "r²SCAN+U search for the lowest filling of the orbitals, 2 runs (36 atoms, 9 k-points, spin-polarised, light settings): 46 s to 7.2 min each on 4 vCPUs (AMD EPYC).", "r²SCAN+U relaxation (36 atoms, 3×3×3 k-mesh, spin-polarised, 6 steps): 34 s on 16 vCPUs (AMD EPYC).", "r²SCAN+U single point (36 atoms, 3×3×3 k-mesh, light settings): 2.3 min on 4 vCPUs (AMD EPYC).", "r²SCAN+U single point with band energies, 3 runs (36 atoms, spin-polarised): from 24 s (16 k-points, bands at 15 k-points) to 81 s (98 k-points, bands at 50 k-points) on 16 vCPUs (AMD EPYC), summing to 2.8 min.", "r²SCAN+U+SOC single point with band energies (36 atoms, 16 k-points, bands at 15 k-points): 49 s on 16 vCPUs (AMD EPYC).", "Together these used 11 vCPU-hours."]}}